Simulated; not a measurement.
{"reaction": "Si(OMe)3(OtBu) → Si(OMe)2(OtBu) + OMe", "what": "Loss of OMe from (tert-butoxy)trimethoxysilane as a radical, in the gas", "ligands": {"OMe": "methoxo", "OtBu": "tert-butoxo"}, "about": "Each species is calculated as one uncharged molecule in vacuum, in its lowest form found, whatever its form in a real solid, liquid or vapour. Molecules are chosen to fill series, and some have never been made.", "series": ["Loss of OMe from M(OMe)3(OtBu) as a radical, in the gas", "Loss of X from Si(OtBu)X3 as a radical, in the gas", "Loss of OMe from Si(OMe)3Z as a radical, in the gas"], "method": {"program": "The DFT code, in Gaussian basis sets, with all electrons and scalar relativity (X2C).", "structures": "Shapes, conformers and spins were searched with the learned potential OrbMol-v2. The lowest few of each spin were then relaxed in PBE0-D3(BJ), which also gave the harmonic vibrations. That used x2c-TZVPPall on C and H, and the energies' basis on other atoms.", "energies": "Single points on those structures, each with a search for lower electronic states, in x2c-TZVPPall (quadruple zeta from K on) with added diffuse functions, and with no counterpoise correction. Open shells are unrestricted, and so is a singlet where that lowers it. Each species has the spin that is lowest in ωB97M-V, which is the main method. ωB97M(2) is a double hybrid.", "CCSD(T)": "On restricted Hartree–Fock orbitals, in x2c-TZVPPall, plus MP2's change on going to x2c-QZVPPall with added diffuse functions. Hf to Hg instead have cc-pwCVTZ-PP and cc-pwCVQZ-PP, with core potentials. The valence is correlated, with any shells just under it, and the rest is frozen. It isn't extrapolated to a complete basis.", "thermal_terms": "An ideal gas at 1 bar, of rigid rotors with PBE0-D3(BJ)'s unscaled harmonic vibrations. The entropy of modes under about 100 cm⁻¹ is damped by Grimme's formula. Only one conformer counts, so entropies and free energies of floppy molecules are rough. All the methods share these terms, and the spin–orbit shift.", "charges_and_bond_orders": "Intrinsic charges and spin populations come from the DFT code's own form of intrinsic atomic orbitals, and bond orders are Wiberg–Mayer indices in similar orbitals.", "spin_orbit_coupling": "Only degenerate radicals' first-order lowering is counted, from their PBE0 orbitals, or for a free atom from the DFT code's built-in PBE atom."}, "check_against_measurements": "This reaction counts as unchecked, as the check had too few cases like it. On 36 measured main-group bond enthalpies (nearly all to H, halogens or alkyls, and none of them to Ga or In), ωB97M-V is off by a mean of 10 kJ/mol (3.1%), and passes the marks that were set beforehand.", "check_of_the_search": "Of 139 random reactions that were searched again, with 2.5 times the effort and other random starts, 0 of 263 species and 2 of 32 saddles came out over 4 kJ/mol lower. The largest fall in a barrier was 41 kJ/mol (13%). The reaction enthalpies moved by a mean of 0.1 kJ/mol (0.04%). That leaves out 1 whose repeat hadn't ended.", "products_less_reactants": {"enthalpy_at_298_K_kJ_per_mol": {"ωB97M-V": 522.4, "PBE0-D3(BJ)": 487.7, "r²SCAN-D4": 481.7, "ωB97M(2)": 521.0, "CCSD(T)": 526.6}, "agreement": "The 5 values agree on its sign. They span 45 kJ/mol, or 9% of ωB97M-V's.", "its_parts_kJ_per_mol": {"ωB97M-V electronic energy": 540.3, "spin–orbit shift": -0.8, "PBE0-D3(BJ) zero-point energy": -20.3, "heating to 298 K": 3.2}, "PBE0-D3(BJ)_entropy_at_298_K_J_per_mol_K": 185, "ωB97M-V_Gibbs_energy_at_1_bar_kJ_per_mol": {"298 K": 467, "500 K": 428, "700 K": 389}, "D3(BJ)_dispersion's_part_of_PBE0's_value_kJ_per_mol": 12.4}, "the_broken_bond_in_PBE0-D3(BJ)": {"ligand": "OMe", "distances_Å": {"Si–O": 1.628}, "bond_order": 0.76, "relaxed_force_constant_N_per_m": 487, "ligand's_intrinsic_charge_e": -0.46, "ligand's_Bader_charge_e": -0.82, "electronic_energy_to_part_the_unrelaxed_fragments_kJ_per_mol": 514, "their_relaxation_afterwards_kJ_per_mol": {"the rest": -3, "the ligand": -6}}, "ceilings_on_the_rate": {"method": "A rough ceiling, as no path was searched: the equilibrium constant, times the rate at which the two products would rejoin if every collision of hard spheres 5 Å across did so, and at most kT/h. A barrier to rejoining, a change of spin or the need to line up makes the real rate lower, perhaps by powers of ten. It's the forward rate alone, in the high-pressure limit, so a small molecule at a reactor's pressure can be far slower, and a surface far faster. The rates aren't checked against measurements, and an error of 10 kJ/mol changes one 8-fold at 300 °C. The methods share their entropies, whose error can be tenfold too, and isn't in the spread.", "200 °C": {"log10_of_the_rate_per_s": {"ωB97M-V": -38.0, "PBE0-D3(BJ)": -34.1, "r²SCAN-D4": -33.5, "ωB97M(2)": -37.8, "CCSD(T)": -38.4}, "spread_across_methods_in_powers_of_ten": 4.9, "in_ωB97M-V": {"set_by": "the products' parting", "ΔH_kJ_per_mol": 522, "log10_of_the_prefactor_of_exp(−ΔH/RT)_per_s": 19.6}}, "300 °C": {"log10_of_the_rate_per_s": {"ωB97M-V": -27.9, "PBE0-D3(BJ)": -24.7, "r²SCAN-D4": -24.2, "ωB97M(2)": -27.8, "CCSD(T)": -28.3}, "spread_across_methods_in_powers_of_ten": 4.1, "in_ωB97M-V": {"set_by": "the products' parting", "ΔH_kJ_per_mol": 521, "log10_of_the_prefactor_of_exp(−ΔH/RT)_per_s": 19.6}}, "400 °C": {"log10_of_the_rate_per_s": {"ωB97M-V": -20.8, "PBE0-D3(BJ)": -18.1, "r²SCAN-D4": -17.7, "ωB97M(2)": -20.7, "CCSD(T)": -21.1}, "spread_across_methods_in_powers_of_ten": 3.5, "in_ωB97M-V": {"set_by": "the products' parting", "ΔH_kJ_per_mol": 520, "log10_of_the_prefactor_of_exp(−ΔH/RT)_per_s": 19.6}}}, "species": [{"species": "Si(OMe)3(OtBu)", "name": "(tert-butoxy)trimethoxysilane", "formula": "C7H18O4Si", "spin": "singlet", "starts_relaxed": {"by the learned potential": 40, "by DFT, until clearly higher": 2}, "in_PBE0-D3(BJ)": {"bonds_to_the_centre": [{"ligand": "OMe", "count": 3, "distances_Å": {"Si–O": 1.628}, "bond_order": 0.76, "relaxed_force_constant_N_per_m": 487, "ligand's_intrinsic_charge_e": -0.46}, {"ligand": "OtBu", "count": 1, "distances_Å": {"Si–O": 1.618}, "bond_order": 0.8, "relaxed_force_constant_N_per_m": 501, "ligand's_intrinsic_charge_e": -0.43}], "angles_degrees": {"O–Si–O": [106, 107, 109, 113, 115]}, "centre's_charge_e": {"intrinsic": 1.81, "Bader": 3.27}, "dipole_moment_D": 0.43, "highest_filled_level_eV": -7.99, "orbital_gap_eV": 7.8, "zero_point_energy_kJ_per_mol": 671.9, "entropy_at_298_K_J_per_mol_K": 550, "strongest_harmonic_infrared_bands_[cm⁻¹,km/mol]": [[861, 211], [1097, 354], [1149, 559], [1217, 369], [3026, 186]], "atoms_Å": "Si 0.000 0.000 0.000; C -0.758 -1.046 2.345; O -0.101 -1.190 1.106; H -0.627 -1.970 2.909; H -0.338 -0.217 2.920; H -1.829 -0.870 2.209; C -2.043 -0.627 -1.605; O -1.414 0.302 -0.749; H -1.414 -0.853 -2.470; H -2.268 -1.561 -1.082; H -2.979 -0.188 -1.953; C 2.335 -0.981 -0.864; O 1.034 -0.519 -1.143; H 2.953 -0.188 -0.430; H 2.790 -1.303 -1.801; H 2.315 -1.826 -0.171; C 1.509 3.382 1.294; C 0.482 2.708 0.400; C -0.903 3.287 0.640; C 0.879 2.842 -1.062; O 0.471 1.331 0.790; H 1.561 4.451 1.082; H 2.496 2.946 1.132; H 1.240 3.247 2.342; H -1.640 2.773 0.022; H -0.922 4.351 0.397; H -1.183 3.166 1.688; H 0.149 2.353 -1.710; H 1.856 2.391 -1.238; H 0.930 3.896 -1.343"}}, {"species": "Si(OMe)2(OtBu)", "name": "(tert-butoxo)dimethoxosilicon", "formula": "C6H15O3Si", "spin": "doublet", "⟨S²⟩_in_ωB97M-V": 0.751, "starts_relaxed": {"by the learned potential": 32, "by DFT, until clearly higher": 3}, "in_PBE0-D3(BJ)": {"bonds_to_the_centre": [{"ligand": "OMe", "count": 2, "distances_Å": {"Si–O": 1.64}, "bond_order": 0.81, "relaxed_force_constant_N_per_m": 445, "ligand's_intrinsic_charge_e": -0.45}, {"ligand": "OtBu", "count": 1, "distances_Å": {"Si–O": 1.63}, "bond_order": 0.85, "relaxed_force_constant_N_per_m": 459, "ligand's_intrinsic_charge_e": -0.42}], "angles_degrees": {"O–Si–O": [107, 108, 109]}, "centre's_charge_e": {"intrinsic": 1.32, "Bader": 2.45}, "centre's_intrinsic_spin_population": 0.73, "dipole_moment_D": 0.62, "highest_filled_level_eV": -5.46, "orbital_gap_eV": 3.82, "zero_point_energy_kJ_per_mol": 556.1, "entropy_at_298_K_J_per_mol_K": 502, "strongest_harmonic_infrared_bands_[cm⁻¹,km/mol]": [[1072, 313], [1137, 337], [1147, 165], [1207, 210], [3027, 146]], "atoms_Å": "Si 0.000 0.000 0.000; C -0.835 2.222 1.291; O 0.148 1.233 1.071; H -1.028 2.793 0.380; H -1.775 1.782 1.638; H -0.464 2.898 2.061; C -0.388 -0.060 -2.676; O -0.341 0.656 -1.462; H -1.169 -0.825 -2.659; H 0.571 -0.540 -2.888; H -0.613 0.648 -3.475; C 1.425 -1.974 1.990; C 2.265 -1.375 0.872; C 3.187 -0.292 1.411; C 3.057 -2.458 0.162; O 1.423 -0.785 -0.126; H 2.067 -2.460 2.727; H 0.851 -1.198 2.503; H 0.731 -2.717 1.594; H 3.768 0.144 0.597; H 3.877 -0.710 2.147; H 2.606 0.500 1.884; H 3.625 -2.028 -0.664; H 2.386 -3.218 -0.239; H 3.755 -2.938 0.850"}}, {"species": "OMe", "name": "methoxyl radical", "formula": "CH3O", "smiles": "C[O]", "spin": "doublet", "⟨S²⟩_in_ωB97M-V": 0.754}], "run_times": ["search over shapes, conformers and spins, with the learned potential OrbMol-v2, 3 runs (5 to 30 atoms): 16 to 211 s each on 4 vCPUs (AMD EPYC).", "PBE0-D3(BJ) relaxations and vibrations, in the DFT code (30 atoms): 193 s on 16 vCPUs (AMD EPYC).", "single points in four functionals, with PBE0's charges and bond orders, in the DFT code (30 atoms): 129 s on 16 vCPUs (AMD EPYC).", "PBE0-D3(BJ) relaxations and vibrations, in the DFT code (25 atoms): 294 s on 8 vCPUs (AMD EPYC).", "single points in four functionals, with PBE0's charges and bond orders, in the DFT code (25 atoms): 150 s on 8 vCPUs (AMD EPYC).", "PBE0-D3(BJ) relaxations and vibrations, in the DFT code (5 atoms): 26 s on 4 vCPUs (AMD EPYC).", "single points in four functionals, with PBE0's charges and bond orders, in the DFT code (5 atoms): 17 s on 4 vCPUs (AMD EPYC).", "CCSD(T) in a triple-zeta basis, and MP2 in a quadruple-zeta one, in the DFT code, 2 runs (25 to 30 atoms): 46 to 55 s each on one H200.", "CCSD(T) in a triple-zeta basis, and MP2 in a quadruple-zeta one, in the DFT code (5 atoms): 16 s on 4 vCPUs (AMD EPYC).", "PBE0-D3(BJ) single points of the two unrelaxed fragments, in the DFT code (25 atoms): 11 s on 8 vCPUs (AMD EPYC)."]}